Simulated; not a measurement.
{"formula": "Fe2O3", "space_group": "R-3c", "property": "relaxed structure and ground state", "method": {"name": "rev-vdW-DF2", "program": "VASP 6.6.1", "in_general": "The crystal is relaxed with density functional theory in VASP, a plane-wave PAW code, using rev-vdW-DF2, a nonlocal van der Waals functional, with spin. DFT starts from a learned potential's guess (PET-MAD or PET-OMat) where that lies near the starting structure, and from the starting structure too where the guess goes far. A few collinear magnetic orders are tried wherever a moment survives, and the relaxation keeps the starting symmetry unless such an order lowers it. All this is at 0 K, for perfectly ordered crystals, without zero-point energy, spin–orbit coupling or a Hubbard U. VASP gives the energies, forces and stresses, and our own optimiser moves the atoms and the cell, with the stress corrected for the finite cutoff.", "caveats": ["This functional's exchange is a GGA's, which makes a magnetic insulator's gap far too narrow, or closes it. In our test rev-vdW-DF2 gave NiCl₂ 1.0 eV, where HSE06 gave 4.2."]}, "notes": ["This functional's exchange is a GGA's, which makes a magnetic insulator's gap far too narrow, or closes it. In our test rev-vdW-DF2 gave NiCl₂ 1.0 eV, where HSE06 gave 4.2."], "caution": "Some of these results are doubtful; see the notes after them.", "structure": {"cell": {"a": 4.972, "c": 13.741}, "sites": [["Fe", "12c", 0, 0, 0.1443], ["O", "18e", 0.3091, 0, 0.25]], "relaxed_in": "rev-vdW-DF2", "starting_structure": "a measured one from the Crystallography Open Database", "before_relaxation": {"space_group": "R-3c", "cell": {"a": 5.036, "c": 13.747}, "sites": [["Fe", "12c", 0, 0, 0.1448], ["O", "18e", 0.3061, 0, 0.25]]}}, "values": {"volume_Å3_per_atom": 9.81, "density_g_per_cm3": 5.41, "formation_energy_eV_per_atom": -1.426, "band_gap_eV": 0.45, "least_direct_gap_eV": 0.47, "magnetic_order": "antiferromagnetic", "net_spin_moment_μB_per_formula_unit": 0.0, "largest_atomic_spin_moment_μB": 3.24}, "measured": ["Measured at an unlisted temperature: a = 5.036 Å and c = 13.747 Å (Maslen et al., Acta Crystallographica B, 1994; COD 2101167). The relaxed volume is 2.6% smaller. In the measured cell, the relaxed fractional coordinates put every atom within 0.02 Å of its measured place."], "notes_on_the_results": {"notes": ["Relaxed Fe₂O₃: space group R-3c, 10 atoms in the primitive cell, 9.81 Å³ per atom, 5.41 g/cm³", "Neighbours: Fe has 6 O (3 at 1.91 and 3 at 2.11 Å) [FeO₆ octahedron, uneven bonds, angles 78 to 102°]. O has 4 Fe (2 at 1.91 and 2 at 2.11 Å). The shortest Fe–Fe distance is 2.90 Å.", "Formation energy: −1.426 eV per atom, from ferromagnetic bcc Fe (space group Im-3m) and O₂ molecules.", "Magnetism: undecided, since the states that were compared may fill their orbitals differently. The results here are for the one that ends lowest, which is antiferromagnetic, with no net moment. Spins are opposed in all of the Fe–Fe pairs at 2.90 Å and in none at 2.94 Å. The moments within atomic spheres, whose radii are about 0.4 of each atom's shortest bond and so grow with it, are Fe ±3.24 μB.", "This is the lowest state found from 28 collinear starts. On one structure close to the final one, rougher runs with fewer k-points give the states these energies in meV per Fe, by the share of Fe–Fe pairs that are opposed: this order (all at 2.90 Å, none at 2.94 Å and all at 3.67 Å), −458; none at 2.90 Å, half at 2.94 Å and half at 3.67 Å, −324; all at 2.90 Å, all at 2.94 Å and none at 3.67 Å, −241; none at 2.90 Å, all at 2.94 Å and all at 3.67 Å, −201; parallel (2.5 μB on Fe), 0. With each relaxed and with the full k-points, this state lies 105 meV per Fe below parallel spins. The list leaves out further states, from −80 up. In the list, the states at −324, −201 and 0 are metals.", "The starting symmetry leaves electrons in a partly filled degenerate level, which this order's lower symmetry splits. Parallel spins weren't found with it split alike, so the difference between the two isn't a coupling of spins alone, and isn't counted as one.", "Band gap (rev-vdW-DF2): 0.45 eV, indirect, from a point near k = (0.12, 0.48, 0.12) to a point near k = (0.44, 0, 0.87). At their nearest, the two edges' k-points lie 0.19 Å⁻¹ apart. The least direct gap is 0.47 eV, at a point near k = (0.11, 0.49, 0.16). Here k is in the reciprocal axes of the conventional cell."]}, "run_times": {"this_calculation": ["VASP, rev-vdW-DF2 single point, 26 runs (10 atoms): from 57 s (196 k-points, light settings) to 3.7 min (675 k-points, spin-polarised) on 16 vCPUs, summing to 43 min.", "VASP, rev-vdW-DF2 single point, 10 runs (spin-polarised, light settings): from 2.7 min (20 atoms, 98 k-points) to 15 min (40 atoms, 64 k-points) on 32 vCPUs, summing to 56 min.", "The learned potential PET-OMat, finite-difference Hessian to precondition DFT's relaxation, 7 runs: from 7 s (10 atoms) to 10 s (40 atoms) on 4 vCPUs (AMD EPYC), summing to 60 s.", "VASP, rev-vdW-DF2 relaxation, 4 runs (10 atoms, spin-polarised): from 3.9 min (245 k-points, 2 steps) to 11 min (6×6×6 k-mesh, 6 steps) on 16 vCPUs, summing to 31 min.", "VASP, rev-vdW-DF2 relaxation, 3 runs (spin-polarised): from 17 min (20 atoms, 120 k-points, 6 steps) to 85 min (40 atoms, 60 k-points, 7 steps) on 32 vCPUs (AMD EPYC), summing to 2.0 h.", "VASP, rev-vdW-DF2 single point with band energies (10 atoms, 6×6×6 k-mesh, bands at 402 k-points, spin-polarised): 7.6 min on 16 vCPUs (AMD EPYC).", "Together these used 117 vCPU-hours."]}}